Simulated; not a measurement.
{"formula": "Mg2MnCr3S8", "space_group": "R-3m", "property": "Raman spectrum", "method": {"name": "harmonic modes at Γ, from force constants by displacements in r²SCAN", "program": "The DFT code, with our own scripts for the modes and their symmetries", "known_error": "In our tests on 8 metals, half of 23 measured Raman lines were met within 2.1%, but three were 13 to 15% off."}, "notes": ["Only a few kinds of bond are examined in naming a mode's motion, so it may also stretch others.", "The lines' areas aren't calculated.", "Scattering by magnons is left out.", "The k-points can move a metal's low modes far: in our tests a denser mesh raised one by half in one metal, and made a large imaginary one real in another.", "The remaining notes are on the crystal's structure and ground state.", "Without a U, r²SCAN can turn an insulating sulfide or selenide with moments into a metal, as r²SCAN did GaV₄S₈ in our tests, though most such metals had no gap in HSE06 either.", "r²SCAN can give a metal moments that are too large, or that the real one lacks, and can choose the wrong order."], "caution": "Some of these results are doubtful; see the notes after them.", "structure": {"cell": {"a": 7.218, "c": 17.668}, "sites": [["Mg", "6c", 0, 0, 0.3758], ["Mn", "3a", 0, 0, 0], ["Cr", "9d", 0.5, 0, 0.5], ["S", "6c", 0, 0, 0.2378], ["S", "18h", 0.1513, 0.8487, 0.0893]], "relaxed_in": "r²SCAN", "starting_structure": "a calculated one from the Materials Project"}, "values": {"lines_allowed_by_symmetry": 9, "strongest_line_cm-1": null, "strongest_line_percent_of_area": null, "strongest_line_efficiency_1e-9_per_cm_per_sr": null, "total_efficiency_1e-9_per_cm_per_sr": null, "lines": [{"frequency_cm-1": 107, "symmetry": "Eg", "kinetic_energy_and_motion": "S 93%"}, {"frequency_cm-1": 183, "symmetry": "A1g", "kinetic_energy_and_motion": "Mg 53%, S 47%"}, {"frequency_cm-1": 197, "symmetry": "Eg", "kinetic_energy_and_motion": "S 59%, Mg 41%"}, {"frequency_cm-1": 240, "symmetry": "Eg", "kinetic_energy_and_motion": "S 99%; stretches Cr–S"}, {"frequency_cm-1": 269, "symmetry": "A1g", "kinetic_energy_and_motion": "S 94%"}, {"frequency_cm-1": 284, "symmetry": "Eg", "kinetic_energy_and_motion": "S 89%; stretches Cr–S"}, {"frequency_cm-1": 368, "symmetry": "Eg", "kinetic_energy_and_motion": "S 59%, Mg 41%; stretches Mg–S"}, {"frequency_cm-1": 373, "symmetry": "A1g", "kinetic_energy_and_motion": "S 70%, Mg 30%; stretches Mg–S"}, {"frequency_cm-1": 378, "symmetry": "A1g", "kinetic_energy_and_motion": "S 90%; stretches Mg–S"}], "optical_modes_by_where_symmetry_allows_them": {"Raman": "4A1g + 5Eg", "infrared": "6A2u + 8Eu", "neither Raman nor infrared": "2A1u + A2g"}}, "ground_state": {"method": "r²SCAN", "program": "dft", "energy_above_hull_meV_per_atom": 26, "magnetic_order": "ferromagnetic"}, "notes_on_the_results": {"notes": ["In frozen waves, with the same functional and other k-points, the mode nearest to the one at 107 cm⁻¹ lies at 118, so that frequency is doubtful.", "In r²SCAN the crystal has no gap, so any laser would be in resonance.", "A separate calculation of its harmonic spectrum, by frozen waves, found no imaginary mode at its own wavevectors.", "The remaining notes are on the crystal's structure and ground state.", "The Mn ions lie on a symmetry axis and, by a rough count from the net moment, may have their d level partly filled, and no run started from a Jahn–Teller distortion that alternates from ion to ion. So r²SCAN could have missed a gap that needs such a distortion, or an order of the orbitals or charges."]}, "run_times": {"this_property": ["r²SCAN finite-difference Γ-point phonons with their ground state (14 atoms, 7×7×7 k-mesh, spin-polarised): 13 min on 16 vCPUs (Intel Xeon)."]}}